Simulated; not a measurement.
{"formula": "Sc6BiAs2S3", "space_group": "C2/m", "property": "electric field gradients and quadrupole couplings", "method": {"name": "r²SCAN", "program": "dft", "known_error": "In our tests on 74 crystals, 83 quadrupole couplings of various elements lay typically 10% from the measured ones, and within 25% four times in five, though small ones can be far off."}, "notes": ["The gradients are for atoms at rest. Vzz is the tensor's principal value of largest size. A coupling is the size of eQVzz/h, for the isotope's tabulated quadrupole moment Q (Stone, IAEA, INDC(NDS)-0833, 2021, and for Bi arXiv:2503.19488). A site's number counts its element's sites in the structure's order. The gradients are calculated with harder PAW data than usual, which can change the gradients at elements other than Bi by about a tenth.", "Spin–orbit coupling is left out, which can move the gradients at and beside Bi. In our tests it moved some heavy elements' by next to nothing, and Bi's in Bi₂Se₃ by over half."], "caution": "Some of these results are doubtful; see the notes after them.", "structure": {"cell": {"a": 16.757, "b": 3.832, "c": 7.733, "beta": 103.21}, "sites": [["Sc", "4i", 0.1681, 0, 0.5829], ["Sc", "4i", 0.176, 0, 0.0919], ["Sc", "4i", 0.5004, 0, 0.2786], ["Bi", "2a", 0, 0, 0], ["As", "4i", 0.333, 0, 0.6659], ["S", "2c", 0, 0, 0.5], ["S", "4i", 0.3348, 0, 0.1679]], "relaxed_in": "r²SCAN", "starting_structure": "a calculated one from the Alexandria database"}, "values": {"sites": {"Sc1": {"Vzz_1e21_V_per_m2": 0.26, "asymmetry": 0.53, "isotope": "45Sc", "quadrupole_coupling_size_MHz": 1.39, "highest_NQR_line_MHz": 0.29}, "Sc2": {"Vzz_1e21_V_per_m2": -1.17, "asymmetry": 0.36, "isotope": "45Sc", "quadrupole_coupling_size_MHz": 6.21, "highest_NQR_line_MHz": 1.31}, "Sc3": {"Vzz_1e21_V_per_m2": 1.29, "asymmetry": 0.4, "isotope": "45Sc", "quadrupole_coupling_size_MHz": 6.86, "highest_NQR_line_MHz": 1.45}, "Bi": {"Vzz_1e21_V_per_m2": 10.3, "asymmetry": 0.19, "Vzz_axis": "along b", "isotope": "209Bi", "quadrupole_coupling_size_MHz": 105, "highest_NQR_line_MHz": 17.4}, "As": {"Vzz_1e21_V_per_m2": 0.76, "asymmetry": 0.34, "isotope": "75As", "quadrupole_coupling_size_MHz": 5.73, "highest_NQR_line_MHz": 2.92}, "S1": {"Vzz_1e21_V_per_m2": -2.0, "asymmetry": 0.86, "isotope": "33S", "quadrupole_coupling_size_MHz": 3.36, "highest_NQR_line_MHz": 1.87}, "S2": {"Vzz_1e21_V_per_m2": -1.66, "asymmetry": 0.17, "isotope": "33S", "quadrupole_coupling_size_MHz": 2.78, "highest_NQR_line_MHz": 1.4}}}, "ground_state": {"method": "r²SCAN", "program": "dft", "energy_above_hull_meV_per_atom": 61, "magnetic_order": "none"}, "notes_on_the_results": {"notes": ["By Löwdin's projections, Bi's p orbital along the axis of Vzz holds 1.30 electrons, and the two across it 1.36 each on average. These counts move charge from anions to cations, so they compare only between sites with like neighbours, and to about 0.03 electron. In our tests an imbalance of under 0.2 electron followed the gradient poorly.", "At Sc1, Sc2, Sc3, As, S1 and S2, a coarser mesh of k-points may change the gradient by up to a quarter, or by 0.04 × 10²¹ V/m² where it is small.", "Where the asymmetry is near 1, Vzz's sign and axis say little."]}, "run_times": {"this_property": ["r²SCAN single point with electric field gradients, 2 runs (12 atoms, 800 eV cutoff): 36 s (392 k-points) and 64 s (972 k-points) on 16 vCPUs (AMD EPYC).", "r²SCAN single point (12 atoms, 392 k-points): 21 s on 16 vCPUs (AMD EPYC).", "Together these used 32 vCPU-minutes."]}}